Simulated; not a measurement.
{"formula": "TiMn2Ir3", "space_group": "Cmmm", "property": "magnetocrystalline anisotropy and orbital moments", "method": {"name": "r²SCAN with spin–orbit coupling, in the projected form, by second variation, summed by tetrahedra", "program": "dft", "known_error": "On 20 ferromagnetic metals in our tests, given their measured structures and orders, it had the measured easy direction for 16 and the anisotropy constant within a factor of two for 10, but another order can reverse its sign. r²SCAN has no unique form for spins that can tilt. On 60 random magnets with small cells, in the DFT code but with smearing, older PAW data and coarser k-meshes, the spin–orbit part in its multicollinear form, which we trust less, differed from the projected form's by a median of 21%, and had the other sign for 6. In the projected form, second variation came within 10% of self-consistent runs for 56 of the 58 of those that had both."}, "notes": ["These values belong to the calculated collinear order, which may well not be the real one, and another order would have others.", "The anisotropy field is 2K/M, the magnetic hardness is √(K/μ₀M²), and the bound on the energy product is for a coercivity as large as that field.", "With so heavy an element, second variation can be a third off a self-consistent result.", "The anisotropy is for 0 K, and includes the dipolar energy. We haven't tested the orbital moments against measurements.", "An element's sites are numbered as they come in the structure.", "The remaining notes are on the crystal's structure and ground state.", "r²SCAN can give a metal moments that are too large, or that the real one lacks, and can choose the wrong order.", "r²SCAN's large moments on Mn made several metals' volumes over 5% too large in our tests."], "structure": {"cell": {"a": 4.343, "b": 13.018, "c": 6.096}, "sites": [["Ti", "4i", 0, 0.3361, 0], ["Mn", "2a", 0, 0, 0], ["Mn", "2d", 0, 0, 0.5], ["Mn", "4j", 0, 0.3324, 0.5], ["Ir", "4l", 0, 0.5, 0.2501], ["Ir", "8n", 0, 0.1677, 0.2452]], "relaxed_in": "r²SCAN", "starting_structure": "a calculated one from the Alexandria database"}, "values": {"anisotropy_constant_MJ_per_m3": 0.4, "anisotropy_energy_meV_per_magnetic_atom": 0.11, "easy_axis": "b", "hard_axis": "c", "direction_is_clear_of_the_k_point_error": true, "anisotropy_field_T": 0.83, "magnetic_hardness_parameter": 0.58, "bound_on_the_energy_product_kJ_per_m3": 298, "spin_magnetisation_T": 1.22, "orbital_moments_μB": {"spins along b": {"Ti": 0.009, "Mn1": 0.064, "Mn2": 0.064, "Mn3": 0.043, "Ir1": 0.004, "Ir2": 0.036}, "spins along a": {"Ti": 0.006, "Mn1": 0.06, "Mn2": 0.051, "Mn3": 0.051, "Ir1": 0.037, "Ir2": 0.016}}}, "ground_state": {"method": "r²SCAN", "program": "dft", "energy_above_hull_meV_per_atom": 21, "magnetic_order": "ferromagnetic"}, "notes_on_the_results": {"notes": ["Spin–orbit coupling is added to the collinear state by second variation. In r²SCAN the spin moments within atomic spheres are Ti 0.05, Mn1 3.74, Mn2 3.87, Mn3 3.91, Ir1 0.45, Ir2 0.41 μB. The magnetic atoms are taken to be those of Mn1, Mn2 and Mn3.", "The easiest direction is b. Spins along a cost 0.108 meV per magnetic atom more, and along c, the hardest, 0.983. The barrier between the first two is K = 0.40 MJ/m³, to within about 0.06 from the k-points and how they are summed.", "In meV per magnetic atom, the energy along a less that along b is made of +0.122 from spin–orbit coupling in second variation with smearing, −0.008 from removing the smearing and −0.005 from the dipolar fields between the atoms (without a sample's shape). Half the change in each element's spin–orbit energy is Ti −0.006, Mn −0.011, Ir +0.183. That splits what two elements cause together equally between them, and would add up to the first part if second order were exact. Here the shares add up to +0.166, which is far from it, so they are at best a rough guide to which element causes the anisotropy.", "Orbital moments are means over a site's atoms, projected on orthogonalised (Löwdin) atomic orbitals, in second variation, and positive where parallel to the atom's spin.", "The dipolar part is summed over the spin density of the run without spin–orbit coupling. It leaves out each atom's field on itself, taking an atom to be all the points that lie nearest to it.", "In its projected form, r²SCAN sees the spin density only along the direction that is being tested, so a tilt of the spins away from that direction has no exchange field.", "The finest k-mesh has 8,100 points. The directions' energies are summed on it by tetrahedra, which have no smearing but converge more slowly with the k-mesh. The density, the spin and orbital moments and the elements' shares have a Gaussian smearing of 0.1 eV. The PAW data and the cutoff, of 627 eV, are the defaults of the DFT code."]}, "run_times": {"this_property": ["r²SCAN single point (12 atoms, 300 k-points, spin-polarised): 70 s on 8 vCPUs (Intel Xeon).", "NumPy and SciPy, dipolar sum over the spin density: 6 s on 8 vCPUs (Intel Xeon).", "r²SCAN single point with force-theorem magnetic anisotropy, continued from the converged state, 2 runs (12 atoms, 300 k-points, spin-polarised): 5.7 min (2,400-point k-mesh for the non-self-consistent bands) and 12 min (8,100-point k-mesh for the non-self-consistent bands) on 8 vCPUs (Intel Xeon).", "Together these used 2.5 vCPU-hours."]}}